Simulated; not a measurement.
{"formula": "Bi3GaS6", "space_group": "Cmc2_1", "property": "point defect", "of": {"defect": "S on Ga's site"}, "method": {"name": "r²SCAN+rVV10 supercell at one k-point, searched from several starting structures in PBEsol, corrected for its size, and set against HSE06's band edges", "program": "VASP 6.6.1, with our DFT code for the band edges and the permittivity, and pydefect 0.10.1 for the correction"}, "notes": ["Charges from +3 to −1 were calculated, in a supercell of 60 atoms whose images lie 10.9 Å apart. There, at one mean-value k-point, away from Γ, VASP relaxed 21 defect structures with PBEsol, and then, with r²SCAN+rVV10, the best at each charge that the defect held. A relaxation stops, often at its first step in the second functional, once it is predicted to gain under 4 meV more in the first or 8 meV in the second, and that gain is counted. One that runs out of steps may have up to 50 meV left. The size correction (after Kumagai and Oba) uses a static permittivity of 40 to 90 by axis.", "Only the nearest neighbours are listed, so longer bonds may be left out.", "The remaining notes are on the crystal's structure and ground state.", "Without spin–orbit coupling, the gap in r²SCAN+rVV10 of a compound of Pb, Bi or Po can be far wider than the real one, as it is in PbTe and Bi₂Te₃.", "With spin–orbit coupling a gap in r²SCAN+rVV10 is usually too narrow, so it needn't be nearer the real one than the gap without."], "caution": "Some of these results are doubtful; see the notes after them.", "values": {"host_band_gap_eV": 2.14, "stable_charges": [3, 1, -1], "transition_levels": [{"charges": "+3/+1", "above_valence_band_eV": 0.97, "below_conduction_band_eV": 1.17}, {"charges": "+1/-1", "above_valence_band_eV": 1.09, "below_conduction_band_eV": 1.05}], "formation_energy_with_fermi_level_at_valence_band_top_eV": {"+3": -1.83, "+1": 0.1, "0": 1.37, "-1": 2.28}, "formation_energy_with_fermi_level_in_mid_gap_eV": 1.18, "growth_for_these_energies": {"favours_the_defect": "most", "chemical_potentials_from_elements_at_0_K_eV": {"S": 0.0, "Ga": -2.04}, "in_equilibrium_with": ["the phases into which the crystal would decompose, in its place", "elemental S", "solid Ga₂S₃ from the Materials Project"]}, "opposite_growth": {"chemical_potentials_from_elements_at_0_K_eV": {"S": -0.38, "Ga": -1.47}, "in_equilibrium_with": ["the phases into which the crystal would decompose, in its place", "solid Bi₂S₃ from the Materials Project", "solid Ga₂S₃ from the Materials Project", "solid BiGa₂S₄ from the Materials Project"], "adds_to_formation_energy_eV": 0.95}, "capture_of_a_carrier": {"charge_before": 0, "captures": "electron", "zero_phonon_line_eV": 1.23, "relaxation_energy_eV": 0.33, "mean_phonon_energy_meV": 31, "huang_rhys_factor": 10.6, "classical_barrier_to_nonradiative_capture_eV": 0.62, "emission_peak_if_radiative_eV": 0.9, "emission_width_at_300_K_eV": 0.32}}, "structure": {"cell": {"a": 10.984, "b": 13.597, "c": 6.538}, "sites": [["Bi", "4a", 0, 0.1019, 0], ["Bi", "8b", 0.1861, 0.3959, 0.0706], ["Ga", "4a", 0, 0.3022, 0.6146], ["S", "4a", 0, 0.2798, 0.2744], ["S", "4a", 0, 0.4553, 0.7572], ["S", "8b", 0.1608, 0.028, 0.2877], ["S", "8b", 0.1639, 0.2353, 0.7826]], "relaxed_in": "r²SCAN+rVV10", "starting_structure": "a calculated one from the Alexandria database"}, "ground_state": {"method": "r²SCAN+rVV10", "program": "our DFT code", "energy_above_hull_meV_per_atom": 34, "magnetic_order": "none"}, "notes_on_the_results": {"notes": ["Aligned by the mean electrostatic potential, HSE06's valence-band top lies 0.29 eV below r²SCAN+rVV10's, and its conduction-band bottom 0.14 eV above r²SCAN+rVV10's, whose gap is 1.71 eV with the supercell's settings. These values leave out spin–orbit coupling, which narrows the ground state's gap by 0.51 eV. Unless it is said below, a deep level stays put while those edges move, so its depth changes by that edge's shift.", "The level (+3/+1) takes more than one electron at once (negative U), and there the charge +2 lies 0.45 eV higher with its electron self-trapped (and its self-interaction taken out). The level (+1/−1) takes more than one electron at once (negative U), and there the charge 0 lies 0.17 eV higher.", "At a charge of +3, it has 3 S at 2.02 to 2.12 Å, where Ga had 4 S at 2.24 to 2.30 Å (of which 1 S is now 3.25 Å away), and lies 1.0 Å off the site, and one S atom has moved 1.8 Å off its site, and two S have formed a bond of 2.02 Å. At a charge of +1, it has 3 S at 2.03 to 2.09 Å, where Ga had 4 S at 2.24 to 2.30 Å (of which 1 S is now 3.67 Å away), and lies 1.3 Å off the site. At a charge of −1, it has 2 S at 2.07 Å, where Ga had 4 S at 2.24 to 2.30 Å (of which 2 S are now 2.89 to 3.24 Å away), and lies 1.1 Å off the site.", "These energies put the crystal 34 meV per atom above its competing phases of other formulas, so it is taken as level with them, which narrows the chemical potentials' range or fixes them.", "At a charge of 0 the defect can capture an electron from the conduction-band bottom, which frees 1.23 eV. The atoms then move, by 3.6 amu^½ Å in mass-weighted distance, and give 0.33 eV to phonons, so the emission peaks at 0.90 eV. Of that relaxation, 0.13 eV is the correction for the cell's size, mostly for the ions' polarisation beyond it. The motion and its forces are only those within the cell. By the forces that set off that motion, the phonons' mean energy is 31 meV, and so the Huang–Rhys factor is 11. That makes the band 0.24 eV wide at half its height in the cold, and 0.32 eV at 300 K. The two states' parabolas cross 0.62 eV up, which is the classical barrier to capture without light. Any error in HSE06's gap passes into these energies. This capture is at the level (0/−1), 0.92 eV above the valence-band top and 1.23 eV below the conduction-band bottom. That isn't among the levels above, since the state at a charge of 0 misses being stable by 0.17 eV where it comes nearest. In that state, with one unpaired electron and 54% of the atoms' spin on two S, it has 2 S at 2.02 Å, where Ga had 4 S at 2.24 to 2.30 Å (of which 2 S are now 2.86 to 3.32 Å away), and lies 1.2 Å off the site. Stiff modes rule the phonons' mean energy, so the Huang–Rhys factor is a lower bound. In our tests in GaN, this method's emission peaks were 0.15 to 0.9 eV too low.", "With the Fermi level at the valence-band top, the formation energy is −0.42 eV at a charge of +2. By these runs that charge is never stable.", "With the Fermi level less than 0.61 eV above the valence-band top its energy is below zero, so it would form until it had pushed the Fermi level back."], "on_the_method": {"known_error": "This sort of defect wasn't checked systematically, but donors' levels deeper than 0.1 eV were 0.4 eV from measured ones on average, and anion vacancies' 0.6 eV; formation energies were 0.5 eV off for Schottky and Frenkel pairs, nearly all in halides, and a like calculation of neutral oxygen vacancies was 0.8 eV off."}}, "run_times": {"this_property": ["Our DFT code, r²SCAN single point, 2 runs (20 atoms): 16 s (24 k-points) and 53 s (90 k-points) on 4 vCPUs (AMD EPYC).", "Our DFT code, r²SCAN single point with band energies, 2 runs (20 atoms, 24 k-points): 20 s (bands at 36 k-points) and 21 s (bands at 50 k-points) on 16 vCPUs (AMD EPYC).", "Our DFT code, r²SCAN single point with band energies (20 atoms, 24 k-points, bands at 7 k-points): 23 s on 4 vCPUs (AMD EPYC).", "Our DFT code, HSE06 single point with band energies (20 atoms, 36 k-points, bands at 6 k-points): 2.6 min on 32 vCPUs (Intel Xeon).", "Our DFT code, r²SCAN single point with band energies (20 atoms, 54 k-points, bands at 4 k-points): 37 s on 4 vCPUs (Intel Xeon).", "Our DFT code, r²SCAN DFPT Γ-point phonons, permittivity and Born charges with their ground state (20 atoms, 36 k-points, further k-points of its own for the field's response): 2.5 min on 16 vCPUs (Intel Xeon).", "Our DFT code, r²SCAN DFPT Γ-point phonons with their ground state (20 atoms, 120 k-points): 8.0 min on 16 vCPUs (Intel Xeon).", "pydefect, finite-size charge corrections, 27 runs: 1 to 3 s each on 4 vCPUs, summing to 54 s.", "Its runs, timed or not, include those on the perfect crystal, and any on an element, but not those behind its hull of competing phases."]}}